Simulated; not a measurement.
{"formula": "C9H8N4O2S", "space_group": "P-1", "property": "Bader charges", "method": {"name": "r²SCAN+rVV10, with Bader's analysis of the density", "program": "our DFT code", "known_error": "In our tests on over 100 crystals, our DFT code's and VASP's mean charges of an element differed by 0.01 e in the median, and by about 0.3 e at most, in perchlorates, where our DFT code's match a calculation with all the electrons."}, "notes": ["Sites are numbered by element in the order of the structure's list, and are given only where an element's atoms differ by 0.05 e or more.", "A Bader charge is not an oxidation state: in a salt it's usually smaller, and in an alloy it also counts how the atoms share the space.", "Our own script averages the atoms' charges, and gives any maximum of the density on a bond between two like atoms of a non-metal or metalloid to those atoms."], "caution": "The crystal's structure or ground state is in some doubt; see the notes after the results.", "values": {"mean_charges_e": {"C": 0.2, "H": 0.19, "O": -0.49, "N": -0.65, "S": 0.27}, "charges_of_unlike_sites_e": {"C1": 0.0, "C2": 0.21, "C3": 0.01, "C4": 0.01, "C5": 0.04, "C6": -0.01, "C7": -0.04, "C8": 1.05, "C9": 0.49, "H1": 0.09, "H2": 0.12, "H3": 0.51, "H4": 0.1, "H5": 0.07, "H6": 0.48, "H7": 0.06, "H8": 0.11, "N1": -1.33, "N2": 0.36, "N3": -0.8, "N4": -0.81}, "mean_basin_volumes_Å3": {"C": 9.5, "H": 5.2, "O": 16.4, "N": 12.7, "S": 22.9}}, "structure": {"cell": {"a": 4.974, "b": 5.54, "c": 17.589, "alpha": 81, "beta": 85.32, "gamma": 79.02}, "sites": [["C", "2i", 0.065, 0.0443, 0.2169], ["C", "2i", 0.0841, 0.205, 0.1483], ["C", "2i", 0.0568, 0.8045, 0.9158], ["C", "2i", 0.1037, 0.1317, 0.778], ["C", "2i", 0.138, 0.3029, 0.7036], ["C", "2i", 0.2225, 0.982, 0.9102], ["C", "2i", 0.2473, 0.1432, 0.842], ["C", "2i", 0.3297, 0.0825, 0.4249], ["C", "2i", 0.3561, 0.1857, 0.65], ["H", "2i", 0.0573, 0.6451, 0.3246], ["H", "2i", 0.0389, 0.6767, 0.9682], ["H", "2i", 0.0267, 0.2301, 0.4991], ["H", "2i", 0.1822, 0.0575, 0.2649], ["H", "2i", 0.198, 0.4724, 0.7152], ["H", "2i", 0.253, 0.428, 0.4535], ["H", "2i", 0.3344, -0.0066, 0.9595], ["H", "2i", 0.379, 0.2804, 0.8383], ["O", "2i", 0.2926, 0.5203, 0.0816], ["O", "2i", 0.3712, 0.4047, 0.2023], ["N", "2i", 0.1828, 0.2662, 0.4596], ["N", "2i", 0.2613, 0.3895, 0.1436], ["N", "2i", 0.2717, 0.8568, 0.4305], ["N", "2i", 0.4523, 0.707, 0.3873], ["S", "2i", 0.38, 0.8795, 0.6346]], "relaxed_in": "r²SCAN+rVV10", "starting_structure": "a measured one from the Crystallography Open Database"}, "ground_state": {"method": "r²SCAN+rVV10", "program": "our DFT code", "energy_above_hull_meV_per_atom": 354, "magnetic_order": "none"}, "notes_on_the_results": {"notes": ["The remaining notes are on the crystal's structure and ground state.", "Its volume ends 5% smaller than in the measured structure from which it began. The calculation leaves out thermal and zero-point expansion.", "In our tests on crystals of molecules, so narrow a gap in r²SCAN+rVV10 was typically 25 to 40% narrower than HSE06's, which may itself be too narrow."]}, "run_times": {"this_property": ["Our DFT code, r²SCAN+rVV10 single point with Bader charges (48 atoms, 98 k-points): 37 s on 16 vCPUs (AMD EPYC)."]}}